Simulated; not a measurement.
{"step": "SiCl3I* → SiCl3* + I*", "face": "NiSi₂(111)", "about": "Part of a network of reactions for the thermal atomic layer deposition of NiSi2 on itself. The slab was cut from the crystal at rev-vdW-DF2's lattice (a = 5.437 Å), and is 10.9 Å thick, with its lowest 50% of atoms held and Si outermost. In rev-vdW-DF2 it had the lowest surface energy of 18 endings of 9 low-index faces that aren't polar, each in its smallest cell, at chemical potentials midway between those of the film's equilibria with its two neighbouring solids. In rev-vdW-DF2's tests of this slab with Cl, CO and an adatom, a finer k-mesh than the energies' moved an energy of adsorption by up to 0.02 eV (2.5%), a wider cell (where the site was the same) by 0.009 eV (1.1%), and more held layers by 0.01 eV (1.2%), where the percentages are of those energies' mean size.", "method": "Plane-wave PAW DFT in our DFT code. rev-vdW-DF2 made the structures and vibrations, from starts that learned potentials proposed, and r²SCAN+rVV10, optB88-vdW and RPBE are single points on those structures. optB88-vdW is close kin to rev-vdW-DF2, so their agreement shows little, and RPBE has no dispersion, so it binds large fragments too weakly. A star marks what is adsorbed. Each fragment is alone in its cell on a clean face, where a film that grows is crowded and rough. Energies are electronic, with no zero-point energy unless they say so. The slab is Ni36Si72, with its lowest 54 atoms held, in a cell of 1.15 nm² by 30 Å, with a dipole correction. Its k-mesh is 2×2 shifted for structures and 3×3 shifted for energies, which are extrapolated from a Gaussian smearing of 0.2 eV. Each energy had a search for lower electronic states. rev-vdW-DF2's also tested for a magnet, and the other methods have spin only where it found one. Wavenumbers are with the slab held still, so by the reduced mass the stretch of a bond to one of its atoms is too low, by up to about half where that atom is much the lighter. Reactants and products are each at their lowest found, and apart, from runs that aren't among those timed here. For a metal complex that any cycle doses, a whole silane, H2, O2, O3 and N2O, that is only among the forms in which it lands from the gas. Free molecules and solids were relaxed in rev-vdW-DF2 too, in cells and meshes of their own, and each method has one cutoff for them and the slab. Atoms count as bonded within 1.22 times the sum of their covalent radii plus 0.1 Å, and hollows of different stacking aren't told apart.", "search": "The learned potential PET-MAD began 18 scans and 40 guesses with the bonds half made, and refined the lowest, which it also tried at 24 other places. Another learned potential climbed from 32 copies of the lowest tops. DFT tried 1 of the lowest paths, and a lower one may exist. Moves between sites and conformers are taken to be faster than the step. One calculator jumped between all these structures, which is the likely cause of any warning on its trajectory's energy.", "known_errors": ["Against 15 barriers of small molecules on Ru, Rh, Ir and NiAl, derived from measurements (three are those of functionals that match molecular beams, one of them RPBE), the mean absolute error was 0.41 eV (46% of the mean size) in rev-vdW-DF2, 0.50 (55%) in r²SCAN+rVV10, 0.35 (39%) in optB88-vdW and 0.16 (18%) in RPBE. On average rev-vdW-DF2 put the 7 from the gas 0.56 eV (77%) too low, the 5 splittings on the surface 0.29 eV (31%) too low and the 3 recombinations 0.28 eV (22%) too high. In rev-vdW-DF2, 29 differences between them of over 0.2 eV (0.87 on average) were 58% off, and 86% had the right sign. So rev-vdW-DF2 missed our pass mark (0.2 eV and 25%, with differences under 50% off and 85% right in sign). RPBE met it. Trends between faces are barely tested. No measured case had a halogen, a precursor or a large ligand, or was on Mo or a silicide.", "A random 162 steps were searched again on PET-MAD alone, about three times as hard and from another seed. In rev-vdW-DF2 its top was over 0.1 eV lower (about 14% of a typical barrier) in 24, and that much higher in 11. Only 10 of the lower ones were converged saddles that lead to the products, and those were at most 0.5 eV lower.", "As a test of the program alone, VASP made r²SCAN+rVV10 single points on the same structures for 1099 steps of smaller fragments without spin. Its barriers differed from our DFT code's by a mean 0.004 eV (0.6% of their mean size), and by at most 0.03."], "outcome": "The top is a saddle that was converged on DFT's forces, with a negative curvature along its mode. DFT relaxations from its two sides gave the structures before and after it. Those could stop at 0.05 eV/Å, so either may be a shelf and no true minimum.", "top_above_the_reactants_eV": {"rev-vdW-DF2": 0.42, "r²SCAN+rVV10": 0.54, "optB88-vdW": 0.44, "RPBE": 0.72, "range": "0.30 eV, 57% of their mean size (0.12 eV without RPBE)"}, "top_above_the_free_molecule_eV": {"rev-vdW-DF2": -0.07, "r²SCAN+rVV10": 0.03, "optB88-vdW": -0.18, "RPBE": 0.99, "range": "1.17 eV, 369% of their mean size (0.21 eV without RPBE)", "signs": "differ, but only by RPBE's"}, "reaction_energy_eV": {"rev-vdW-DF2": -1.21, "r²SCAN+rVV10": -1.34, "optB88-vdW": -1.22, "RPBE": -1.0, "range": "0.34 eV, 29% of their mean size (0.13 eV without RPBE)", "signs": "agree"}, "rates": {"about": "By transition-state theory, at kT/h over the highest in free energy of the top and the two sides, with no tunnelling, diffusion or count of equivalent paths. Where two fragments meet, a constant is per site, and is to be multiplied by both coverages. The adsorbate's atoms vibrate harmonically on a rigid slab, with imaginary modes and those under 50 cm⁻¹ raised to that, which understates the entropy of what is loosely bound.", "°C": [200, 300, 400], "forward": {"rev-vdW-DF2_zero_point_change_to_the_top_eV": -0.02, "rev-vdW-DF2_prefactor_over_the_top_at_300_°C_per_s": "2.2e+12", "log10_rate_constant_per_s": {"rev-vdW-DF2": [8.0, 8.8, 9.3], "r²SCAN+rVV10": [6.8, 7.8, 8.5], "optB88-vdW": [7.9, 8.7, 9.2], "RPBE": [4.9, 6.2, 7.1], "range": [3.1, 2.6, 2.2], "range_without_RPBE": [1.2, 1.0, 0.8]}}, "backward": {"rev-vdW-DF2_zero_point_change_to_the_top_eV": -0.01, "rev-vdW-DF2_prefactor_over_the_top_at_300_°C_per_s": "2.4e+12", "log10_rate_constant_per_s": {"rev-vdW-DF2": [-4.9, -1.9, 0.2], "r²SCAN+rVV10": [-7.6, -4.1, -1.6], "optB88-vdW": [-5.2, -2.1, 0.1], "RPBE": [-5.8, -2.6, -0.4], "range": [2.7, 2.2, 1.8], "range_without_RPBE": [2.7, 2.2, 1.8]}}, "from_the_gas": {"about": "Of an ideal gas that is trapped at every collision, and then either leaves or takes this step, on 15 sites a nm².", "collisions_per_site_and_s_at_10_Pa": [5000.0, 4500.0, 4200.0], "log10_chance_per_collision": {"rev-vdW-DF2": [-4.0, -4.0, -3.9], "r²SCAN+rVV10": [-5.2, -4.9, -4.7], "optB88-vdW": [-2.9, -3.0, -3.1], "RPBE": [-15.3, -13.3, -11.9], "range": [12.4, 10.3, 8.8], "range_without_RPBE": [2.3, 1.9, 1.6]}}}, "in_rev-vdW-DF2": {"apart": {"SiCl3I*": "no bond to the slab", "SiCl3*": "Si to 1 Si", "I*": "I to 1 Si"}, "along_the_path": {"before": {"eV_against_the_top_on_the_structures_mesh": -0.44, "parting_Si2–I5_Å": 2.44, "bonded": "no bond to the slab"}, "top": {"eV_against_the_top_on_the_structures_mesh": 0.0, "parting_Si2–I5_Å": 2.54, "bonded": "Si to 1 Si"}, "after": {"eV_against_the_top_on_the_structures_mesh": -1.51, "parting_Si2–I5_Å": 4.49, "bonded": "Si to 1 Si; I to 1 Si"}}, "at_the_top": {"bonds_to_the_slab_Å": {"Si2–Si(s)": [2.86]}, "own_bonds_Å": {"Cl1–Si2": 2.09, "Si2–Cl3": 2.1, "Si2–Cl4": 2.09, "Si2–I5": 2.54}, "bader_charge_e": -0.23, "bader_charges_e": {"Cl1": -0.72, "Si2": 2.26, "Cl3": -0.72, "Cl4": -0.72, "I5": -0.34}, "work_function_eV": {"clean": 4.74, "with_it": 5.38}, "largest_move_of_a_slab_atom_Å": 0.17, "wavenumbers_cm-1": "90i 21 28 32 56 58 86 117 135 151 206 264 427 459 511", "structure_Å": "Cl1 0.00 0.00 2.72; Si2 1.79 1.03 3.03; Cl3 1.79 0.99 5.12; Cl4 3.59 -0.01 2.72; I5 1.81 3.56 2.84; Si(s) 1.80 1.12 0.17"}}, "notes": ["SiCl3I* is taken as it lands from the gas, with no full bond from its Si to the slab. A form with one may be much lower, and may be the one in which it lands on another face.", "In RPBE the reactant lies above the free molecule at this structure, so that method's rates here mean little."], "run_times": ["a search for a fragment's poses with the learned potential PET-MAD (113 atoms): 659 s on 16 vCPUs (Intel Xeon).", "a search for a step's saddles with the learned potential PET-MAD (113 atoms): 1,406 s on 16 vCPUs (AMD EPYC).", "rev-vdW-DF2 search for a saddle and its ends in our DFT code, with the learned potential PET-MAD choosing the steps (113 atoms): 508 s on 16 vCPUs (AMD EPYC).", "rev-vdW-DF2 relaxation of a slab in our DFT code (108 atoms): 33 s on 16 vCPUs (AMD EPYC).", "rev-vdW-DF2 single point on a slab in our DFT code, with a search for lower electronic states, 3 runs (108 to 113 atoms): 26 to 335 s each on 16 vCPUs (AMD EPYC).", "r²SCAN+rVV10 single point on a slab in our DFT code, with a search for lower electronic states, 2 runs (108 to 113 atoms): 154 to 534 s each on 16 vCPUs (AMD EPYC).", "optB88-vdW single point on a slab in our DFT code, with a search for lower electronic states, 2 runs (108 to 113 atoms): 47 to 73 s each on 16 vCPUs (AMD EPYC).", "RPBE single point on a slab in our DFT code, with a search for lower electronic states, 2 runs (108 to 113 atoms): 34 to 131 s each on 16 vCPUs (AMD EPYC, Intel Xeon).", "searches for saddles and their ends with a learned potential, and not DFT (113 atoms): 11 s on one shared H100.", "rev-vdW-DF2 force constants of an adsorbate by finite differences in our DFT code (113 atoms): 592 s on 16 vCPUs (AMD EPYC)."]}